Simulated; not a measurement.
{"formula": "Ni4GeSi3", "space_group": "P2_1/m", "property": "core-level shift in X-ray photoemission", "of": {"line": "Ge 3d", "reference": "germanium, in space group 227"}, "method": {"name": "r²SCAN without spin–orbit coupling, with a core electron lifted to the Fermi level on one atom in a supercell of 64 atoms, and the valence electrons relaxed (ΔSCF). Our own script subtracts the reference crystal's result", "program": "VASP 6.6.1, with our DFT code and pydefect 0.10.1 for a charged supercell's images", "known_error": "In our tests on 43 lines of metals it missed the measured shifts by 0.3 eV on average, and Pd's and Pt's in intermetallics were about 0.6 too high."}, "notes": ["The reference is counted from its valence band's top, so the shift is higher than it would be from its Fermi level, by up to its gap. The reference's hole is corrected for its periodic images, and that is subtracted with it.", "A positive shift is a higher binding energy than the reference's. The initial-state part is from the level's depth in the ground state, and the screening part is positive where the hole is screened less well than in the reference. Satellites, vibrations and surfaces are left out.", "The level's depth is from the crystal's own cell, and the screening part from two runs of the supercell with the same settings, with the hole and without. There the hole's atom is a species of its own, and the others may have softer PAW files.", "The reference was calculated at its measured structure."], "values": {"binding_energy_from_the_fermi_level_eV": 29.06, "binding_energy_shift_eV": -0.3, "initial_state_part_eV": 0.05, "screening_part_eV": -0.34, "counted_from": "the Fermi level", "reference_counted_from": "the valence band's top"}, "structure": {"cell": {"a": 5.175, "b": 3.358, "c": 11.275, "beta": 90.07}, "sites": [["Ni", "2e", 0.0057, 0.25, 0.0925], ["Ni", "2e", 0.0125, 0.25, 0.592], ["Ni", "2e", 0.4964, 0.25, 0.6533], ["Ni", "2e", 0.5126, 0.25, 0.1521], ["Ge", "2e", 0.1838, 0.25, 0.2921], ["Si", "2e", 0.183, 0.25, 0.7939], ["Si", "2e", 0.6801, 0.25, 0.9586], ["Si", "2e", 0.6818, 0.25, 0.4604]], "relaxed_in": "r²SCAN", "starting_structure": "an ordered model of a disordered alloy, made by putting other elements into a structure from the Materials Project or the Crystallography Open Database and relaxing it with the learned potential PET-OMat"}, "ground_state": {"method": "r²SCAN", "program": "our DFT code", "energy_above_hull_meV_per_atom": 23, "magnetic_order": "none"}, "run_times": {"this_property": ["Our DFT code, r²SCAN DFPT permittivity and Born charges with their ground state (2 atoms, 9×9×9 k-mesh, further k-points of its own for the field's response): 6 s on 4 vCPUs (AMD EPYC).", "pydefect, image-charge correction: 3 s on 4 vCPUs (AMD EPYC).", "Its runs, timed or not, include those on its reference."]}}